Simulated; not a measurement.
{"formula": "LuPdZn", "space_group": "P-62m", "property": "relaxed structure and formation energy", "method": {"name": "r²SCAN", "program": "dft", "known_error": "On alloys and other crystals with few anions or none in our tests, it missed measured formation enthalpies by 0.05 eV per atom and volumes by 1.5% on average. Its competing phases and elements may have used one too. Put on one zero, their energies agreed within 0.13 meV per atom in nine of ten, but about one magnetic run in fifty ended in another state."}, "notes": ["A learned potential took the relaxation's first steps, and DFT finished it. No distortion of lower symmetry was looked for, except any that an order of spins or orbitals brings, so the crystal may be unstable against one.", "The hull is built from a list of measured and predicted phases of these elements, in the same method. Most of those were relaxed by a learned potential and then loosely by DFT, which in a few left the potential's cell as it was.", "In our tests the cohesive energies of 22 transition metals missed by 0.4 eV per atom on average, and a compound carries its elements' errors in proportion.", "The states at the Fermi level are averaged over about 0.1 eV.", "A label such as Pd1 counts that element's sites, in the structure's order.", "A real form can lie above another if it is made at high pressure or temperature. DFT can also misrank two forms, as r²SCAN puts rutile above anatase, and hcp Co above bcc."], "values": {"formation_energy_eV_per_atom": -0.754, "energy_above_hull_meV_per_atom": 15, "cohesive_energy_eV_per_atom": 4.05, "band_gap_eV": 0.0, "states_at_fermi_level_per_eV_per_atom": 0.66, "unenhanced_sommerfeld_coefficient_mJ_per_K2_per_mol_of_atoms": 1.56, "density_g_per_cm3": 10.35, "volume_Å3_per_atom": 18.55, "magnetic_order": "none", "dimensions_of_bonding": 3, "is_polar": false, "nearest_neighbours_Å": {"Pd–Zn": 2.62, "Lu–Pd": 2.88}, "neighbours": {"Lu": "5 Pd (4 at 2.88 and 1 at 2.89 Å) and 6 Zn (2 at 3.09 and 4 at 3.15 Å)", "Pd1": "6 Zn at 2.62 Å and 3 Lu at 2.89 Å", "Pd2": "3 Zn at 2.71 Å and 6 Lu at 2.88 Å", "Zn": "4 Pd (2 at 2.62 and 2 at 2.71 Å), 6 Lu (2 at 3.09 and 4 at 3.15 Å) and 2 Zn at 3.15 Å"}, "shortest_distances_of_other_pairs_Å": {"Lu–Lu": 3.77, "Pd–Pd": 3.77}, "lowest_mixture_of_other_formulas": [{"formula": "LuPd2Zn3", "space_group": "P6/mmm", "share_of_atoms": 0.4, "formation_energy_eV_per_atom": -0.637, "structure_is_by_analogy": true}, {"formula": "LuPd", "space_group": "Pnma", "share_of_atoms": 0.4, "formation_energy_eV_per_atom": -0.948, "structure_is_by_analogy": true}, {"formula": "LuZn2", "space_group": "Imma", "share_of_atoms": 0.2, "formation_energy_eV_per_atom": -0.419, "structure_is_from": "the Materials Project"}], "energy_above_that_mixture_meV_per_atom": -36}, "structure": {"cell": {"a": 7.153, "c": 3.768}, "sites": [["Lu", "3f", 0.4033, 0, 0], ["Pd", "1a", 0, 0, 0], ["Pd", "2d", "1/3", "2/3", 0.5], ["Zn", "3g", 0.7457, 0, 0.5]], "relaxed_in": "r²SCAN", "before_relaxation": {"source": "a calculated one from the Materials Project", "space_group": "P-62m", "cell": {"a": 7.106, "c": 3.807}, "sites": [["Lu", "3f", 0.4031, 0, 0], ["Pd", "1a", 0, 0, 0], ["Pd", "2d", "1/3", "2/3", 0.5], ["Zn", "3g", 0.7466, 0, 0.5]]}}, "notes_on_the_results": {"notes": ["The formation energy is relative to hcp Lu (ferromagnetic in r²SCAN, unlike the real metal; the moments lower it by about 25 meV per atom), fcc Pd (ferromagnetic in r²SCAN, unlike the real metal; the moments lower it by about 10 meV per atom) and hcp Zn.", "The crystal lies 15 meV per atom above another structure of this formula, one built by analogy with a form of TmPdZn, in space group Pnma. That structure has a formation energy of −0.769 eV per atom and 18.5 Å³ per atom, and is listed with 12 atoms in its primitive cell. On its own mesh of k-points, that structure's gap is zero in r²SCAN.", "The LuPd in the mixture lies 7 meV per atom below a measured form, which is in space group Pm-3m (COD 1523057).", "The relaxed crystal is itself among the listed phases, one from the Materials Project, and the Materials Project or the COD lists a sample in its space group.", "No lower state came from starting with parallel or opposed spins."]}, "run_times": {"relaxation_and_ground_state": ["r²SCAN single point, 9 runs: from 16 s (9 atoms, 250 k-points, light settings) to 60 s (18 atoms, 5×5×5 k-mesh, spin-polarised, light settings) on 4 vCPUs (AMD EPYC), summing to 4.5 min.", "r²SCAN single point, 3 runs (18 atoms, 180 k-points, spin-polarised, light settings): 36 to 49 s each on 16 vCPUs (AMD EPYC), summing to 2.1 min.", "r²SCAN relaxation (9 atoms, 270 k-points, 5 steps): 28 s on 4 vCPUs (AMD EPYC).", "r²SCAN relaxation (9 atoms, 637 k-points, 5 steps): 15 s on 16 vCPUs (AMD EPYC).", "r²SCAN single point with band energies (9 atoms, 396 k-points, bands at 128 k-points): 18 s on 16 vCPUs (AMD EPYC).", "Together these used 62 vCPU-minutes."]}}